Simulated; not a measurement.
{"formula": "La3GaO6", "space_group": "Cmc2_1", "property": "point defect", "of": {"defect": "Cr on Ga's site"}, "method": {"name": "r²SCAN supercell at one k-point, searched from several starting structures in PBEsol, corrected for its size, and set against HSE06's band edges", "program": "VASP 6.6.1, with our DFT code for the band edges and the permittivity, and pydefect 0.10.1 for the correction", "known_error": "Twenty-nine levels of Ti to Cu, nearly all in tetrahedral semiconductors, were 0.2 eV from measured ones on average, but both in gaps of over 3.5 eV were 0.8 too high; formation energies were 0.5 eV off for Schottky and Frenkel pairs, nearly all in halides, and a like calculation of neutral oxygen vacancies was 0.8 eV off."}, "notes": ["Charges from +3 to −3 were calculated, in a supercell of 60 atoms whose images lie 9.5 Å apart. There, at one mean-value k-point, away from Γ, VASP relaxed 40 defect structures with PBEsol, and then, with r²SCAN, the best at each charge that the defect held. A relaxation stops, often at its first step in the second functional, once it is predicted to gain under 4 meV more in the first or 8 meV in the second, and that gain is counted. One that runs out of steps may have up to 50 meV left. The size correction (after Kumagai and Oba) uses a static permittivity of 16.4 to 18.5 by axis.", "The remaining notes are on the crystal's structure and ground state.", "The gap in r²SCAN is typically 20 to 30% too narrow, by our tests."], "caution": "Some of these results are doubtful; see the notes after them.", "values": {"host_band_gap_eV": 5.48, "stable_charges": [3, 2, 1, 0, -1, -2], "transition_levels": [{"charges": "+3/+2", "above_valence_band_eV": 1.27, "below_conduction_band_eV": 4.21}, {"charges": "+2/+1", "above_valence_band_eV": 1.87, "below_conduction_band_eV": 3.61}, {"charges": "+1/0", "above_valence_band_eV": 3.44, "below_conduction_band_eV": 2.04}, {"charges": "0/-1", "above_valence_band_eV": 4.01, "below_conduction_band_eV": 1.47}, {"charges": "-1/-2", "above_valence_band_eV": 4.49, "below_conduction_band_eV": 0.99}], "formation_energy_with_fermi_level_at_valence_band_top_eV": {"+3": -5.27, "+2": -4.0, "+1": -2.13, "0": 1.3, "-1": 5.31, "-2": 9.8, "-3": 15.46}, "formation_energy_with_fermi_level_in_mid_gap_eV": 0.61, "growth_for_these_energies": {"favours_the_defect": "most", "chemical_potentials_from_elements_at_0_K_eV": {"Cr": -0.91, "Ga": 0.0}, "in_equilibrium_with": ["solid La₂O₃ from the Materials Project", "solid LaCrO₃ from the Materials Project"]}, "unpaired_electrons": {"+3": 0, "+2": 1, "+1": 2, "0": 3, "-1": 4, "-2": 5}, "capture_of_a_carrier": {"charge_before": 0, "captures": "hole", "zero_phonon_line_eV": 3.44, "relaxation_energy_eV": 1.25, "mean_phonon_energy_meV": 68, "huang_rhys_factor": 18.4, "classical_barrier_to_nonradiative_capture_eV": 0.95, "emission_peak_if_radiative_eV": 2.18, "emission_width_at_300_K_eV": 0.74}}, "structure": {"cell": {"a": 9.404, "b": 11.829, "c": 5.684}, "sites": [["La", "4a", 0, 0.1053, 0], ["La", "8b", 0.1937, 0.3929, 0.0375], ["Ga", "4a", 0, 0.3085, 0.5752], ["O", "4a", 0, 0.286, 0.2537], ["O", "4a", 0, 0.4547, 0.6992], ["O", "8b", 0.1516, 0.2402, 0.7365], ["O", "8b", 0.159, 0.0114, 0.2719]], "relaxed_in": "r²SCAN", "starting_structure": "a calculated one from the Materials Project"}, "ground_state": {"method": "r²SCAN", "program": "our DFT code", "energy_above_hull_meV_per_atom": 0, "magnetic_order": "none"}, "notes_on_the_results": {"notes": ["Aligned by the mean electrostatic potential, HSE06's valence-band top lies 0.68 eV below r²SCAN's, and its conduction-band bottom 0.35 eV above r²SCAN's, whose gap is 4.45 eV with the supercell's settings. Unless it is said below, a deep level stays put while those edges move, so its depth changes by that edge's shift.", "At a charge of +3, it has 4 O at 1.65 Å, where Ga had 4 O at 1.85 to 1.88 Å. At a charge of +2, with one unpaired electron and 89% of the atoms' spin on one Cr, it has 4 O at 1.69 to 1.72 Å, where Ga had 4 O at 1.85 to 1.88 Å. At a charge of +1, with two unpaired electrons and 94% of the atoms' spin on one Cr, it has 4 O at 1.78 Å, where Ga had 4 O at 1.85 to 1.88 Å. At a charge of 0, with three unpaired electrons and 93% of the atoms' spin on one Cr, it has 4 O at 1.88 Å, where Ga had 4 O at 1.85 to 1.88 Å. At a charge of −1, with four unpaired electrons and 91% of the atoms' spin on one Cr, it has 4 O at 1.92 to 2.18 Å, where Ga had 4 O at 1.85 to 1.88 Å, and lies 0.3 Å off the site.", "At a charge of 0 the defect can capture a hole from the valence-band top, which frees 3.44 eV. The atoms then move, by 2.2 amu^½ Å in mass-weighted distance, and give 1.25 eV to phonons, so the emission peaks at 2.18 eV. Of that relaxation, 0.37 eV is the correction for the cell's size, mostly for the ions' polarisation beyond it. The motion and its forces are only those within the cell. By the forces that set off that motion, the phonons' mean energy is 68 meV, and so the Huang–Rhys factor is 18. That makes the band 0.69 eV wide at half its height in the cold, and 0.74 eV at 300 K. The two states' parabolas cross 0.95 eV up, which is the classical barrier to capture without light. Any error in HSE06's gap passes into these energies. Stiff modes rule the phonons' mean energy, so the Huang–Rhys factor is a lower bound. This isn't the light of a transition within Cr's own d or f shells, which wasn't calculated. The hole is taken from its band's edge, though by this method it first traps itself in this crystal, by 0.64 eV, which would lower the zero-phonon line by as much. In our tests in GaN, this method's emission peaks were 0.15 to 0.9 eV too low.", "Where Cr has a partly filled d or f shell, its levels are less sure, since r²SCAN misplaces such a shell. Much of the conduction-band bottom lies on La, whose 4f levels r²SCAN misplaces, so the defect's levels are less sure than usual.", "O₂ is taken as no richer than at 1000 K and 1 bar, and all else is at 0 K. With the Fermi level less than 2.13 eV above the valence-band top, or less than 0.58 eV below the conduction-band bottom, its energy is below zero, so it would form until it had pushed the Fermi level back.", "Its structure at a charge of −2 isn't described here, and may differ by bonds that are broken or made. Only the nearest neighbours are listed, so longer bonds may be left out. HSE06 often makes so wide a gap too narrow, by a few tenths of an eV or, in the widest, by over 2 eV, so levels may lie further from one edge or both than is given, and one just inside the true gap may be missed. The edges' error also passes into the formation energies of charged states, and of those with a shallow or localised carrier."]}, "run_times": {"this_property": ["Our DFT code, r²SCAN single point (20 atoms, 32 k-points): 17 s on 4 vCPUs (AMD EPYC).", "Our DFT code, HSE06 single point with band energies (20 atoms, 16 k-points, bands at 1 k-point): 1.8 min on 16 vCPUs (AMD EPYC).", "Our DFT code, r²SCAN single point with band energies (20 atoms, 54 k-points, bands at 4 k-points): 24 s on 4 vCPUs (AMD EPYC).", "Our DFT code, r²SCAN DFPT Γ-point phonons, permittivity and Born charges with their ground state (20 atoms, 32 k-points, further k-points of its own for the field's response): 55 s on 16 vCPUs (AMD EPYC).", "pydefect, finite-size charge corrections, 43 runs: 2 to 3 s each on 4 vCPUs, summing to 1.8 min.", "Its runs, timed or not, include those on the perfect crystal, and any on an element, but not those behind its hull of competing phases."]}}